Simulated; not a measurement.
{"formula": "PuPdGa", "space_group": "P6_3/mmc", "property": "electric field gradients and quadrupole couplings", "method": {"name": "r²SCAN", "program": "our DFT code", "known_error": "In our tests on 74 crystals, none a known magnet or with a U, 83 quadrupole couplings lay typically 10% from the measured ones, but small ones can be far off, and in four salts with nearly degenerate d orbitals Fe's Mössbauer splittings were mostly 1.6 to 3 times too large."}, "notes": ["The gradients are for atoms at rest. Vzz is the tensor's principal value of largest size. A coupling is the size of eQVzz/h, for the isotope's tabulated quadrupole moment Q (Stone, IAEA, INDC(NDS)-0833, 2021).", "Spin–orbit coupling is left out, which can move the gradients at and beside Pu. In our tests it moved some heavy elements' by next to nothing, and Bi's in Bi₂Se₃ by over half.", "The gradient at Pd is what is left of large parts that cancel. In our repeats of gradients over 0.3 × 10²¹ V/m² that passed our other checks, our DFT code's and VASP's sizes differed by over a quarter at 3 of 36 sites of Pd and 12 of 55 of Pt.", "The gradients are those of the magnetic state, whose order, uneven filling of the orbitals or slight distortion can give a site a gradient or an asymmetry that the structure's symmetry forbids. Where it makes a site's atoms differ, the largest is given. An NQR line leaves out the hyperfine field of that order, which would split it.", "The remaining notes are on the crystal's structure and ground state.", "A partly filled 5f shell has several states in r²SCAN, and a calculation can end in one that is up to 0.1 eV per atom above the lowest, with another gap and another ranking of the magnetic orders. In our tests, r²SCAN's volumes for metals with moments on plutonium ran from 6% too small to 10% too large.", "The ground state's moments on plutonium are the spins alone, without the orbital moments that spin–orbit coupling brings. The real moments on plutonium, and their order, may be quite different, and in many such metals they vanish.", "DFT can miss strong correlation in the 5f bands of plutonium, so the real states at the Fermi level may be quite different.", "r²SCAN can give a metal moments that are too large, or that the real one lacks, and can choose the wrong order."], "caution": "Some of these results are doubtful; see the notes after them.", "values": {"sites": {"Pu": {"Vzz_1e21_V_per_m2": null}, "Pd": {"Vzz_1e21_V_per_m2": 11.6, "asymmetry": 0.11, "isotope": "105Pd", "quadrupole_coupling_size_MHz": 186, "highest_NQR_line_MHz": 55.6}, "Ga": {"Vzz_1e21_V_per_m2": 12.5, "asymmetry": 0.06, "Vzz_axis": "along c", "isotope": "69Ga", "quadrupole_coupling_size_MHz": 51.8, "highest_NQR_line_MHz": 25.9}}}, "structure": {"cell": {"a": 4.538, "c": 6.765}, "sites": [["Pu", "2a", 0, 0, 0], ["Pd", "2c", "1/3", "2/3", 0.25], ["Ga", "2d", "1/3", "2/3", 0.75]], "relaxed_in": "r²SCAN", "starting_structure": "a calculated one from the Alexandria database"}, "ground_state": {"method": "r²SCAN", "program": "our DFT code", "energy_above_hull_meV_per_atom": 35, "magnetic_order": "antiferromagnetic"}, "notes_on_the_results": {"notes": ["In 10²¹ V/m², Vzz comes out as +14.5 (asymmetry 0.45) at Pu. That isn't given as a value, since the f shell may be partly filled, and this calculation can't be relied on for which of its orbitals are filled.", "By Löwdin's projections, Ga's p orbital along the axis of Vzz holds 0.54 electrons, and the two across it 0.75 each on average. These counts move charge from anions to cations, so they compare only between sites with like neighbours, and to about 0.03 electron. In our tests such counts followed large changes of a gradient, but not always those of about 10%.", "At Pd, a coarser mesh of k-points may change the gradient by up to a quarter, or by 0.04 × 10²¹ V/m² where it is small.", "The remaining notes are on the crystal's structure and ground state.", "The crystal's relaxation moved far from the starting structure.", "The crystal lies 35 meV per atom above another structure of this formula, one built by analogy with a form of CePdGa, in space group Pnma.", "In its magnetic order, a distortion strains the crystal by up to 0.3% and shifts atoms by up to 0.02 Å, which is averaged out in the structure that is given.", "Spin–orbit coupling takes the ground state's density of states at the Fermi level from 0.55 to 0.71 per eV per atom. So large a change may come from a sharp peak, and is then unreliable."]}, "run_times": {"this_property": ["Our DFT code, r²SCAN single point with electric field gradients, 2 runs (12 atoms, spin-polarised): 82 s (432 k-points) and 5.9 min (768 k-points) on 16 vCPUs.", "Our DFT code, r²SCAN single point (12 atoms, 432 k-points, spin-polarised): 3.9 min on 16 vCPUs (Intel Xeon).", "Together these used 3.0 vCPU-hours."]}}